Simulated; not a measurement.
{"formula": "Ca2MnVO7", "space_group": "Cm", "property": "orbital make-up of the electronic states", "method": {"name": "r²SCAN+U (U = 1.7 eV on Mn and 1 eV on V), with Löwdin's projections of the states", "program": "our DFT code", "known_error": "In our tests on eleven compounds of Cr to Ni, VASP's U, which acts on other orbitals than our DFT code's, gave the d states 1 to 9 points more of the valence edge, in one made the lowest empty state another band's, and moved the d states' centre up by up to 0.4 eV and the anion's p down by up to 0.6 in the five where those were compared, while another choice of orbitals often changes a share by 10 to 60% of itself."}, "notes": ["Our DFT code projects the states on free atoms' orbitals, made orthogonal by Löwdin's method, and our own script averages over energy, so counts and shares are approximate.", "A shell's centre is the mean energy of the middle 80% of its filled states, over all its element's atoms, and its marks are the means around their 10% and 90% points. Its count includes its share of the bonds, so a formally empty shell has one too.", "What a shell has below the lowest energy that is counted, as in the 2s bands of N, O and F, is left out, so its count can be short.", "Energies are from the valence-band top, and states are counted down to −12 eV. A shell may have gaps between its marks, so its centre is a mean and needn't be a level. Weight in a distant band can pull a mark far out, and the centre too.", "The U lowers the filled states of the shell that it acts on and raises the empty ones, so these figures depend on its size.", "The shares of the highest filled and the lowest empty state are means over any states that are degenerate with them. Those within 0.3 eV can differ, since a flatter band nearby can outweigh that state.", "The rest of the states lies in shells that aren't named, such as most elements' outer s, or in no orbital, as between the atoms. Most metals' empty p shells aren't projected on, so their neighbours' counts and shares take in part of that weight.", "The empty d shell of Ca is projected on for the shares, and not for the counts.", "The d shell of Ca is wide enough to take in part of the neighbours' states, so its weight in the filled states can be too high.", "The remaining notes are on the crystal's structure and ground state.", "In our tests on oxides, the gap in r²SCAN with a U missed measured ones by 0.5 eV on average, and was about as often too wide as too narrow.", "r²SCAN+U can choose the wrong magnetic order, or give one to a crystal that really has none."], "caution": "The crystal's structure or ground state is in some doubt; see the notes after the results.", "structure": {"cell": {"a": 7.17, "b": 9.272, "c": 4.909, "beta": 101.78}, "sites": [["Ca", "4b", 0, 0.1949, 0], ["Mn", "2a", 0.2696, 0, 0.5907], ["V", "2a", 0.7195, 0, 0.4127], ["O", "2a", 0.1206, 0, 0.2827], ["O", "2a", 0.4958, 0, 0.5069], ["O", "2a", 0.8861, 0, 0.712], ["O", "4b", 0.2386, 0.3502, 0.2216], ["O", "4b", 0.2611, 0.1503, 0.7746]], "relaxed_in": "r²SCAN+U (U = 1.7 eV on Mn and 1 eV on V)", "starting_structure": "a calculated one from the Open Quantum Materials Database"}, "values": {"filled_shells": {"Mn 3d": {"electrons_per_atom": 4.8, "centre_eV": -4.3, "lower_mark_eV": -5.5, "upper_mark_eV": -0.8}, "V 3d": {"electrons_per_atom": 2.9, "centre_eV": -3.58, "lower_mark_eV": -4.8, "upper_mark_eV": -2.6}, "O 2p": {"electrons_per_atom": 4.9, "centre_eV": -2.61, "lower_mark_eV": -4.6, "upper_mark_eV": -1.0}}, "shares_within_0.3_eV_of_the_valence_band_top_percent": {"O 2p": 65, "Mn 3d": 30, "Ca 3d": 2, "V 3d": 1, "the rest": 2}, "shares_within_0.3_eV_of_the_conduction_band_bottom_percent": {"Mn 3d": 50, "O 2p": 27, "V 3d": 12, "Ca 3d": 2, "the rest": 9}, "shares_of_the_highest_filled_state_percent": {"O 2p": 67, "Mn 3d": 29, "Ca 3d": 2, "V 3d": 1, "the rest": 2}, "shares_of_the_lowest_empty_state_percent": {"Mn 3d": 49, "O 2p": 24, "V 3d": 15, "Ca 3d": 3, "the rest": 9}}, "ground_state": {"method": "r²SCAN+U", "program": "our DFT code", "energy_above_hull_meV_per_atom": 98, "magnetic_order": "antiferromagnetic"}, "notes_on_the_results": {"notes": ["The remaining notes are on the crystal's structure and ground state.", "The electrons with a U may settle in several states, and this is the lowest that a search found in this cell."]}, "run_times": {"this_property": ["Our DFT code, r²SCAN+U single point with density of states, 2 runs (22 atoms, 4×4×4 k-mesh, 9×9×9 k-mesh for the density of states, spin-polarised): 1.8 to 2.0 min each on 16 vCPUs (AMD EPYC).", "Of these, the runs added for the analysis of the shells (methods run: r²SCAN+U) used 32 vCPU-minutes.", "Of these, the runs added for the analysis of the band edges (methods run: r²SCAN+U) used 29 vCPU-minutes.", "A calculation may also rest on runs that weren't added for it."]}}